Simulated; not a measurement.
{"formula": "YWN3", "space_group": "C2/c", "property": "point defect", "of": {"defect": "C on N's site", "site": ["N", "8f", 0.143, 0.5011, 0.4436]}, "method": {"name": "HSE06 supercell at one k-point, with the atoms held where r²SCAN left them after a search in PBEsol, and corrected for its size", "program": "VASP 6.6.1, with our DFT code for the band gap and the permittivities, and pydefect 0.10.1 for the correction", "known_error": "Only two deep acceptors' levels were checked, which were 0.06 and 0.13 eV deeper than measured."}, "notes": ["The remaining notes are on the crystal's structure and ground state.", "The gap in r²SCAN is typically 20 to 30% too narrow, by our tests."], "caution": "Some of these results are doubtful; see the notes after them.", "structure": {"cell": {"a": 10.997, "b": 9.484, "c": 6.237, "beta": 111.24}, "sites": [["Y", "4e", 0, 0.0893, 0.25], ["Y", "4e", 0, 0.7059, 0.25], ["W", "8f", 0.2091, 0.4093, 0.2321], ["N", "8f", 0.1112, 0.1097, 0.6535], ["N", "8f", 0.133, 0.2417, 0.154], ["N", "8f", 0.143, 0.5011, 0.4436]], "relaxed_in": "r²SCAN", "starting_structure": "a calculated one from the Materials Project"}, "values": {"host_band_gap_eV": 3.38, "stable_charges": [3, -1], "further_charges_may_be_stable": true, "transition_levels": [{"charges": "+3/-1", "above_valence_band_eV": 1.44, "below_conduction_band_eV": 1.94}]}, "ground_state": {"method": "r²SCAN", "program": "our DFT code", "energy_above_hull_meV_per_atom": 14, "magnetic_order": "none"}, "notes_on_the_results": {"notes": ["Charges from +3 to −1 were calculated, in a supercell of 60 atoms whose images lie 9.5 Å apart. There, at one mean-value k-point, away from Γ, VASP relaxed 20 defect structures with PBEsol, and then, with r²SCAN, the best at each charge that the defect held. A relaxation stops, often at its first step in the second functional, once it is predicted to gain under 4 meV more in the first or 8 meV in the second, and that gain is counted. One that runs out of steps may have up to 50 meV left. The size correction (after Kumagai and Oba) uses a static permittivity of 13.3 to 17.0 by axis. Of three sites it is on the one that is lowest at a charge of −1, by 0.64 and 0.78 eV in PBEsol. Its other charges were started only there, and on another site its levels may differ.", "VASP then ran HSE06 on six of the defect's structures and on the perfect cell, with the atoms held. Those are the states that were stable in r²SCAN or might become so, and the hybrid hasn't tested any other charge. The valence-band top is the perfect cell's highest level, moved by r²SCAN's step from its k-point to the true top, and the gap of 3.4 eV is HSE06's by our DFT code. These values leave out spin–orbit coupling, which narrows the ground state's gap by 0.02 eV.", "As the Fermi level rises through the gap, the defect's charge goes from +3 to −1. (+3/−1) lies 1.44 eV above the valence-band top and 1.94 eV below the conduction-band bottom. It takes more than one electron at once (negative U), and there the charge +2 lies 0.36 eV higher, +1 lies 1.12 eV higher and 0 lies 0.43 eV higher.", "Counting from the valence-band top, the study from r²SCAN's energies, in the same gap, has (+3/−1) at 1.32 eV.", "At a charge of −1, it has 2 W at 1.91 to 1.97 Å and 1 Y at 2.59 Å, where N had 2 W at 1.88 to 1.93 Å and 1 Y at 2.52 Å. At a charge of +3, it has 1 N at 1.27 Å, 2 W at 2.05 to 2.08 Å and 1 Y at 2.71 Å, where N had 2 W at 1.88 to 1.93 Å and 1 Y at 2.52 Å, and lies 0.3 Å off the site, and one N atom has moved 1.5 Å towards the defect's site.", "No charge more positive than +3 was calculated, though it may reach one, so a level may be missing. Only the nearest neighbours are listed, so longer bonds may be left out.", "HSE06 often makes so wide a gap too narrow, by a few tenths of an eV or, in the widest, by over 2 eV, so levels may lie further from one edge or both than is given, and one just inside the true gap may be missed.", "The remaining notes are on the crystal's structure and ground state.", "The crystal lies 14 meV per atom above another structure of this formula, one from our own calculations in space group Pnma."]}, "run_times": {"this_property": ["Our DFT code, r²SCAN single point (20 atoms, 36 k-points): 11 s on 4 vCPUs (Intel Xeon 6975P-C).", "Our DFT code, HSE06 single point with band energies (20 atoms, 36 k-points, bands at 7 k-points): 3.3 min on 16 vCPUs (AMD EPYC).", "Our DFT code, r²SCAN single point with band energies (20 atoms, 75 k-points, bands at 4 k-points): 19 s on 4 vCPUs (Intel Xeon Platinum 8488C).", "Our DFT code, r²SCAN DFPT Γ-point phonons, permittivity and Born charges with their ground state (20 atoms, 48 k-points, further k-points of its own for the field's response): 5 s on one H100 GPU.", "pydefect, finite-size charge corrections, 30 runs: 2 to 3 s each on 4 vCPUs, summing to 65 s.", "Its runs, timed or not, include those on the perfect crystal, and the semilocal search for the defect's structures."]}}